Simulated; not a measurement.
{"formula": "Cu2GeS3", "space_group": "Cc", "property": "point defect", "of": {"defect": "Cu on Ge's site"}, "method": {"name": "DD-RSH-CAM supercell at one k-point, with the atoms held where r²SCAN left them after a search in PBEsol, and corrected for its size", "program": "VASP 6.6.1, with our DFT code for the band gap and the permittivities, and pydefect 0.10.1 for the correction", "known_error": "This sort of defect wasn't checked systematically, but donors' levels deeper than 0.1 eV were 0.4 eV from measured ones on average, and anion vacancies' 0.2 eV."}, "notes": ["Those differ slightly, which adds to the error of any difference between the runs, and can by itself fail a check.", "Charges from +1 to −3 were calculated, in a supercell of 48 atoms whose images lie 9.8 Å apart. There, at one mean-value k-point, away from Γ, VASP relaxed 14 defect structures with PBEsol, and then, with r²SCAN, the best at each charge that the defect held. A relaxation stops, often at its first step in the second functional, once it is predicted to gain under 4 meV more in the first or 8 meV in the second, and that gain is counted. One that runs out of steps may have up to 50 meV left. The size correction (after Kumagai and Oba) uses a static permittivity of 10.9 to 13.5 by axis, from our DFT code's perturbation theory with r²SCAN. That functional gives this crystal a direct gap of only 0.43 eV, so the permittivity is a rough one, from a coarse k-mesh that avoids the points of high symmetry.", "Where Cu has a partly filled d or f shell, its levels are less sure, since its structures and spins are r²SCAN's, and a hybrid too can misplace such a shell.", "Each charge's spin was chosen in PBEsol, at a k-point that splits degenerate levels, so a higher one may be the true one. Only the nearest neighbours are listed, so longer bonds may be left out.", "The remaining notes are on the crystal's structure and ground state.", "r²SCAN puts Cu's and Ag's filled d levels too high, so such a compound's gap is typically 0.6 to 1.1 eV too narrow, and can close."], "caution": "Some of these results are doubtful; see the notes after them.", "values": {"host_band_gap_eV": 1.5, "stable_charges": [0, -1, -2], "further_charges_may_be_stable": true, "transition_levels": [{"charges": "0/-1", "above_valence_band_eV": null, "below_conduction_band_eV": null}, {"charges": "-1/-2", "above_valence_band_eV": 1.06, "below_conduction_band_eV": 0.44}]}, "structure": {"cell": {"a": 6.423, "b": 11.211, "c": 6.443, "beta": 109.05}, "sites": [["Cu", "4a", 0, 0.0848, 0], ["Cu", "4a", 0.0043, 0.2521, 0.4993], ["Ge", "4a", 0.02, 0.4126, 0.0186], ["S", "4a", 0.3796, 0.0824, 0.1328], ["S", "4a", 0.3807, 0.2471, 0.6259], ["S", "4a", 0.384, 0.4155, 0.1243]], "relaxed_in": "r²SCAN", "starting_structure": "a calculated one from the Materials Project"}, "ground_state": {"method": "r²SCAN", "program": "our DFT code", "energy_above_hull_meV_per_atom": 9, "magnetic_order": "none"}, "notes_on_the_results": {"notes": ["VASP then ran DD-RSH-CAM on five of the defect's structures and on the perfect cell, with the atoms held. Those are the states that were stable in r²SCAN or might become so, and the hybrid hasn't tested any other charge. The valence-band top is the perfect cell's highest level, moved by r²SCAN's step from its k-point to the true top, and the gap of 1.5 eV is DD-RSH-CAM's by our DFT code. DD-RSH-CAM's share of exact exchange falls from 100% at short range to 9% at long range, which is the inverse of the crystal's electronic permittivity, and is half way between at 0.4 Å. In our tests DD-RSH-CAM gives Cu₂O its measured gap, but makes those of CuCl, CuBr and CuI 0.5 to 0.8 eV too wide.", "A carrier that is widely spread in r²SCAN isn't shown to be localised in the hybrid. In so small a cell its exchange with itself and the size correction then make its level too deep, so that isn't settled. In our tests such acceptors came out 0.15 to 0.35 eV deeper than measured.", "As the Fermi level rises through the gap, the defect's charge goes from 0 to −1, then −2. (0/−1) isn't settled, and came out 0.46 eV above the valence-band top and 1.03 eV below the conduction-band bottom. (−1/−2) lies 1.06 eV above the valence-band top and 0.44 eV below the conduction-band bottom. No positive state was found to be stable in the gap.", "Counting from the valence-band top, the study from r²SCAN's energies, in HSE06's gap of 1.2 eV, has (0/−1) at 0.23 eV; (−1/−2) at 0.57 eV. That puts (0/−1) 0.96 eV and (−1/−2) 0.62 eV below HSE06's conduction-band bottom.", "At a charge of −2, with one unpaired electron and 83% of the atoms' spin on one Cu, it has 4 S at 2.23 to 2.32 Å, where Ge had 4 S at 2.21 to 2.35 Å. At a charge of −1, with two unpaired electrons and 79% of the atoms' spin on two Cu, it has 4 S at 2.23 to 2.32 Å, where Ge had 4 S at 2.21 to 2.35 Å. At a charge of 0, with one unpaired electron and 87% of the atoms' spin on three Cu, it has 4 S at 2.23 to 2.32 Å, where Ge had 4 S at 2.21 to 2.35 Å.", "At a charge of −1, DD-RSH-CAM leaves a force of 1.2 eV/Å, net of any in the perfect cell, on an atom, so that state might gain up to some tenths of an eV by relaxing.", "The closed shell at a charge of −3 didn't come out stable, but may be, since in r²SCAN the size correction and the valence-band top's move to HSE06's come to over two thirds of its level's height."]}, "run_times": {"this_property": ["Our DFT code, r²SCAN DFPT permittivity and Born charges with their ground state (12 atoms, 192 k-points, further k-points of its own for the field's response): 94 s on 16 vCPUs (AMD EPYC).", "Our DFT code, RPA@r²SCAN dielectric matrix at one q-point with its ground state (12 atoms, 3 k-points, 915 empty bands, 150 eV screening cutoff): 23 s on 16 vCPUs (AMD EPYC).", "Our DFT code, DD-RSH-CAM single point (12 atoms, 80 k-points): 1.7 min on 16 vCPUs (AMD EPYC).", "Our DFT code, DD-RSH-CAM's screened stand-in single point with band energies (12 atoms, 80 k-points, bands at 3 k-points): 3.8 min on 16 vCPUs (AMD EPYC).", "Our DFT code, r²SCAN single point (12 atoms, 36 k-points): 11 s on 4 vCPUs (AMD EPYC).", "Our DFT code, HSE06 single point with band energies (12 atoms, 80 k-points, bands at 3 k-points): 2.4 min on 16 vCPUs (AMD EPYC).", "Our DFT code, r²SCAN single point with band energies (12 atoms, 100 k-points, bands at 4 k-points): 19 s on 4 vCPUs (AMD EPYC).", "Our DFT code, r²SCAN DFPT permittivity and Born charges with their ground state (12 atoms, 36 k-points): 2.9 min on 16 vCPUs (AMD EPYC).", "Our DFT code, r²SCAN DFPT Γ-point phonons with their ground state (12 atoms, 36 k-points): 16 min on 16 vCPUs (AMD EPYC).", "pydefect, finite-size charge corrections, 19 runs: 2 to 4 s each on 4 vCPUs (AMD EPYC), summing to 54 s.", "Its runs, timed or not, include those on the perfect crystal, and the semilocal search for the defect's structures."]}}